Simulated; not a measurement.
{"formula": "Y6Ge2SiSe3", "space_group": "C2/m", "property": "optical response and colour of a metal", "method": {"name": "r²SCAN+rVV10", "program": "dft", "known_error": "In our tests on 21 metals, its reflectance near 633 nm missed the measured one by 4 percentage points in the median, but by 19 to 28 in copper, TiN and AuAl₂, and in an earlier test by 38 in VN."}, "notes": ["The spectrum is that of independent particles, without local fields or spin–orbit coupling. The free electrons' damping isn't calculated, but taken as 0.1 eV. The transitions between bands are smeared by 0.1 eV, and their lifetimes, which would smooth peaks and dips, are left out.", "A reflectance is a flat surface's at normal incidence, and the colour is that of its mirror reflection in daylight. They and ε are means over polarisations. The film is free-standing and has that mean ε, and the sunlight is AM1.5G. The sphere is far smaller than the wavelength, and a value for a range is a mean over photon energy.", "The lowest plasmon is taken as the first energy at which ε₁ rises through zero with an ε₂ under 2, or under 5 if that zero is sharp. The strongest peak of energy loss can lie far higher. Over 8 eV ε₁ often grazes zero, so the plasmon can be many eV wide, and another zero could have counted. Its energy hasn't been tested against measurement."], "values": {"unscreened_plasma_energy_of_free_electrons_eV": 2.16, "least_unscreened_plasma_energy_over_polarisations_eV": 1.93, "polarisation_of_plasmon_and_onset": "in the direction in which the crystal conducts best", "lowest_plasmon_eV": 15.68, "interband_onset_eV": null, "reflectance_percent": {"450 nm": 33, "550 nm": 33, "633 nm": 38, "650 nm": 38}, "permittivity_at_633_nm": {"ε1": 4.6, "ε2": 10}, "interband_ε2": {"0.5 eV": 15, "0.75 eV": 13, "1 eV": 13, "1.25 eV": 13, "1.5 eV": 13, "2 eV": 10, "3 eV": 8.1, "5 eV": 7.3}, "colour_CIELAB": {"L*": 65, "a*": 3, "b*": 2, "C*": 4}, "sunlight_absorbed_by_an_opaque_piece_percent": 61, "daylight_through_a_10_nm_film_percent": 44, "width_of_hyperbolic_range_eV": 0.0, "absorption_of_a_small_sphere_in_water_um2_per_um3": {"400 to 700 nm": 16, "700 to 1350 nm": 6.6}, "mean_interband_ε2_from_800_to_2500_nm": 13}, "structure": {"cell": {"a": 18.01, "b": 4.105, "c": 8.272, "beta": 103.84}, "sites": [["Y", "4i", 0.1632, 0, 0.0903], ["Y", "4i", 0.1697, 0, 0.5757], ["Y", "4i", 0.4971, 0, 0.7583], ["Ge", "4i", 0.3334, 0, 0.6669], ["Si", "2a", 0, 0, 0], ["Se", "2c", 0, 0, 0.5], ["Se", "4i", 0.3332, 0, 0.1667]], "relaxed_in": "r²SCAN+rVV10", "starting_structure": "a calculated one from the Alexandria database"}, "ground_state": {"method": "r²SCAN+rVV10", "program": "dft", "energy_above_hull_meV_per_atom": 24, "magnetic_order": "none"}, "notes_on_the_results": {"notes": ["The free electrons' plasma energy is 2.16 eV (2.3 along b, 2.3 at 49° from a and 1.9 at 35° from c). The plasmon is given for light polarised in the direction in which the crystal conducts best. That polarisation's ε₁ first rises through zero at 0.44 eV, but with an ε₂ of 26 that is too damped to count as a plasmon. The lowest zero that is sharp, or has little loss, is the plasmon at 15.68 eV.", "Up to 8 eV, the mean ε₂ of the transitions between bands has local peaks of 14 at 0.6 eV and 8.2 at 6.0 eV. For light polarised in the direction in which the crystal conducts best, the ε₂ of the transitions between bands is already over 1 at 0.3 eV, the lowest energy that is looked at, so no onset is given. A clear window, in which it stays under 1 just above the plasmon, is looked for only where the plasmon lies under 5 eV.", "The absorption of a small sphere of it in water has no strong, clear peak between 0.5 and 5 eV, but rises to 47 μm² per μm³ by 5 eV. The sphere's plasmon needs ε₁ near −3.5 and a small ε₂.", "From 6.02 eV to 7.21 eV, ε₁ is negative for one polarisation and positive for another. But to count as hyperbolic it has to be larger in size than ε₂ in both, and no such range is 0.05 eV wide. Within that stretch it comes nearest at 6.64 eV, where ε is −1.2 + 7.4i at 49° from a and 1.1 + 7.0i at 35° from c."]}, "run_times": {"this_property": ["r²SCAN+rVV10 single point with independent-particle optics (12 atoms, 240 k-points, 120-point k-mesh for the optics, 187 bands, k·p interpolation between the k-points): 67 s on 16 vCPUs (AMD EPYC)."]}}